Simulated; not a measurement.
{"step": "Mo(PhEt)2* → Mo(cyclo[C(CHCH3)CHCHCHCHCH])(PhEt)* + H*", "covered_by": "H*, 13 in the cell, or 7.8 a nm²", "abbreviations": {"PhEt": "ethylbenzene, C8H10"}, "face": "Mo(321)", "about": "Part of a network of reactions for the thermal atomic layer deposition of Mo on itself. The slab was cut from the crystal at rev-vdW-DF2's lattice (a = 3.149 Å), and is 8.2 Å thick, with its lowest 45% of atoms held. It has narrow (110) terraces, between close-packed steps. In rev-vdW-DF2's tests of this slab with Cl, CO and an adatom, a finer k-mesh than the energies' moved an energy of adsorption by up to 0.02 eV (0.9%), a wider cell (where the site was the same) by 0.010 eV (0.5%), and more held layers by 0.007 eV (0.4%), where the percentages are of those energies' mean size.", "method": "Plane-wave PAW DFT in our DFT code. rev-vdW-DF2 made the structures and vibrations, from starts that learned potentials proposed, and r²SCAN+rVV10, optB88-vdW and RPBE are single points on those structures. optB88-vdW is close kin to rev-vdW-DF2, so their agreement shows little. RPBE has no dispersion, so it binds large fragments too weakly, to the slab and to each other. A star marks what is adsorbed. Energies are electronic, with no zero-point energy unless they say so. PET-MAD ran with D3 dispersion. The slab is Mo99, with its lowest 45 atoms held, in a cell of 1.67 nm² by 27.5 Å, with a dipole correction. Its k-mesh is 2×2 shifted for structures and 2×2 shifted for energies, which are extrapolated from a Gaussian smearing of 0.2 eV. Each energy had a search for lower electronic states. rev-vdW-DF2's also tested for a magnet, and the other methods have spin only where it found one. In a bond or a structure the slab's atoms are marked (s) and the layer's (l), and z is from the slab's highest atom under the layer alone. Atoms count as bonded within 1.22 times the sum of their covalent radii plus 0.1 Å, and hollows of different stacking aren't told apart. Wavenumbers are with the slab held still, so by the reduced mass the stretch of a bond to one of its atoms is too low, by up to about half where that atom is much the lighter. The layer is held still too, so the stretch of a heavy atom's bond to one of its light atoms can be several times too low. The layer's copies are spectators, and whatever the equation names is added to them. Every structure has that same count, which stay whole on the slab but are arranged anew, and its energy is taken against the layer alone, as its own search arranged it, which needn't be the lowest way. What is added can squeeze the spectators into the rest of a small cell, which can cost more than on a wide face at this coverage. Only a metal atom that is added, bare or in a complex, may bond to spectators, and not if one of its ligands is their like. Any other bond to one counts as another species, and so as another step. Whether such a layer would form, or last at a process's temperature, isn't tested here. Each reactant and product is at its lowest found, in a cell of its own with the whole layer. But Mo(PhEt)2* was sought by landing the free molecule, so a lower form may lie behind a barrier. A path may pass through such a form, and the values still count from the given one.", "the_layer_alone_in_rev-vdW-DF2": {"copies_by_their_bonds": {"H to 2 Mo": 9, "H to 3 Mo": 4}}, "search": "The learned potential PET-MAD began 18 scans and 40 guesses with the bonds half made, tried tops in 64 further arrangements of the spectators, and refined the lowest. DFT tried 3 of its lowest paths, and a lower one may exist. Moves between sites, of the spectators too, are taken to be faster than the step.", "known_errors": ["Against 15 barriers of small molecules on Ru, Rh, Ir and NiAl, derived from measurements (three are those of functionals that match molecular beams, one of them RPBE), the mean absolute error was 0.41 eV (46% of the mean size) in rev-vdW-DF2, 0.50 (55%) in r²SCAN+rVV10, 0.35 (39%) in optB88-vdW and 0.16 (18%) in RPBE. On average rev-vdW-DF2 put the 7 from the gas 0.56 eV (77%) too low, the 5 splittings on the surface 0.29 eV (31%) too low and the 3 recombinations 0.28 eV (22%) too high. In rev-vdW-DF2, 29 differences between them of over 0.2 eV (0.87 on average) were 58% off, and 86% had the right sign. So rev-vdW-DF2 missed our pass mark (0.2 eV and 25%, with differences under 50% off and 85% right in sign). RPBE met it. Trends between faces are barely tested. No measured case had a halogen, a precursor or a large ligand, or was on Mo or a silicide.", "In all 26 whole reactions that were checked against tabulated enthalpies (of metal halides, carbonyls and RuO₄), all four methods put the way from the gaseous precursor to the film too far uphill, by a mean 1.6 to 1.9 eV a molecule (47% to 57% of the mean size). Their spread doesn't show this error, and how it's shared among the steps is unknown.", "That check is of clean faces. Among spectators only two values were checked, water's binding among O on Ru and CO's barrier to burning among O on Rh (with 0.44 of a layer, against the measured 0.5), and the mean absolute error was 0.18 eV (20% of the mean size) in rev-vdW-DF2, 0.33 (37%) in r²SCAN+rVV10, 0.18 (21%) in optB88-vdW and 0.27 (30%) in RPBE. These are too few for a pass.", "A lower arrangement may exist. A fragment that is no step's reactant has seldom had such a start.", "Of 161 random states and tops on covered faces, a search twice as long from another seed found one lower by over 0.1 eV for 29 (18%), by 1.12 eV at most, and only a higher one for 25. It found one for 1 of the 2 that had none.", "In 14 random cases with no spin in the narrower cells, VASP's r²SCAN+rVV10 gave the saddles' heights over their two ends within 0.008 eV of this program's on average (1.0% of their mean size), and 0.04 eV at worst."], "outcome": "The top is a saddle that was converged on DFT's forces, with a negative curvature along its mode. DFT relaxations from its two sides gave the structures before and after it. Those could stop at 0.05 eV/Å, so either may be a shelf and no true minimum.", "top_above_the_reactants_eV": {"covered": {"rev-vdW-DF2": 0.55, "r²SCAN+rVV10": 0.55, "optB88-vdW": 0.66, "RPBE": 0.93, "range": "0.38 eV, 57% of their mean size (0.11 eV without RPBE)"}, "clean": {"rev-vdW-DF2": 0.42, "r²SCAN+rVV10": 0.43, "optB88-vdW": 0.51, "RPBE": 0.77}}, "top_above_the_free_molecule_eV": {"covered": {"rev-vdW-DF2": -4.43, "r²SCAN+rVV10": -4.94, "optB88-vdW": -3.98, "RPBE": -0.77, "range": "4.17 eV, 118% of their mean size (0.96 eV without RPBE)", "signs": "agree"}, "clean": {"rev-vdW-DF2": -5.33, "r²SCAN+rVV10": -5.95, "optB88-vdW": -5.02, "RPBE": -2.12}}, "rise_of_the_top_from_the_clean_face_eV": {"rev-vdW-DF2": 0.9, "r²SCAN+rVV10": 1.0, "optB88-vdW": 1.04, "RPBE": 1.35, "range": "0.45 eV, 42% of their mean size (0.14 eV without RPBE)", "signs": "agree"}, "rates": {"about": "By transition-state theory, at kT/h over the highest in free energy of the top and the two sides, with no tunnelling, diffusion or count of equivalent paths. Where two fragments meet, a constant is per site, and is to be multiplied by both coverages. The adsorbate's atoms vibrate harmonically on a rigid slab, with imaginary modes and those under 50 cm⁻¹ raised to that, which understates the entropy of what is loosely bound. They leave out the layer's own vibrations and the entropy of its arrangements. The products apart have no energy here, so no rise to them is counted.", "°C": [200, 300, 400], "forward": {"rev-vdW-DF2_zero_point_change_to_the_top_eV": -0.16, "rev-vdW-DF2_prefactor_over_the_top_at_300_°C_per_s": "1.8e+12", "log10_rate_constant_per_s": {"rev-vdW-DF2": [8.0, 8.8, 9.3], "r²SCAN+rVV10": [8.0, 8.8, 9.4], "optB88-vdW": [6.9, 7.9, 8.6], "RPBE": [4.0, 5.5, 6.5], "range": [4.0, 3.3, 2.9], "range_without_RPBE": [1.1, 0.9, 0.8]}}, "from_the_gas": {"about": "Of an ideal gas that is trapped at every collision, and then either leaves or takes this step, on 15 sites a nm². It assumes a free way to where the path begins, which may be a ready hole in the layer, so the real chance may be orders of magnitude lower.", "collisions_per_site_and_s_at_10_Pa": [4600.0, 4200.0, 3900.0], "log10_chance_per_collision_if_the_way_in_is_free": {"rev-vdW-DF2": [0.0, 0.0, 0.0], "r²SCAN+rVV10": [0.0, 0.0, 0.0], "optB88-vdW": [0.0, 0.0, 0.0], "RPBE": [0.0, 0.0, 0.0], "range": [0.0, 0.0, 0.0], "range_without_RPBE": [0.0, 0.0, 0.0]}}}, "in_rev-vdW-DF2": {"apart": {"Mo(PhEt)2*": "Mo to 6 Mo; C to 1 Mo (×3); C to 2 Mo (×5)", "H*": "H to 2 Mo"}, "along_the_path": {"before": {"eV_against_the_top_on_the_structures_mesh": -0.56, "parting_C6–H8_Å": 1.1, "bonded": "Mo to 6 Mo; C to 1 Mo (×3); C to 2 Mo (×5)"}, "top": {"eV_against_the_top_on_the_structures_mesh": 0.0, "parting_C6–H8_Å": 1.68, "bonded": "Mo to 6 Mo; C to 1 Mo (×4); H to 2 Mo; C to 2 Mo (×5); H to 1 Mo"}, "after": {"eV_against_the_top_on_the_structures_mesh": -0.25, "parting_C6–H8_Å": 2.56, "bonded": "Mo to 6 Mo; C to 1 Mo (×5); H to 3 Mo; C to 2 Mo (×4); H to 1 Mo"}}, "at_the_top": {"bonds_to_the_slab_Å": {"Mo1–Mo(s)": [2.6, 2.67, 2.73, 2.85, 3.14, 3.17], "C6–Mo(s)": [2.38], "H8–Mo(s)": [1.79, 2.15], "C9–Mo(s)": [2.16], "C10–Mo(s)": [2.42, 2.44], "C12–Mo(s)": [2.39, 2.61], "C14–Mo(s)": [2.4, 2.54], "C16–Mo(s)": [2.2], "C18–Mo(s)": [2.36, 2.67], "C30–Mo(s)": [2.27, 2.42], "H31–Mo(s)": [2.17], "C32–Mo(s)": [2.23]}, "own_bonds_Å": {"C2–C6": 1.51, "C6–C9": 1.45, "C9–C10": 1.46, "C10–C12": 1.46, "C12–C14": 1.47, "Mo1–C16": 2.62, "C14–C16": 1.47, "C9–C18": 1.45, "C16–C18": 1.48, "C20–C24": 1.54, "Mo1–C27": 2.32, "C24–C27": 1.51, "Mo1–C28": 2.54, "C27–C28": 1.41, "C28–C30": 1.47, "C30–C32": 1.46, "C32–C34": 1.43, "Mo1–C36": 2.36, "C27–C36": 1.44, "C34–C36": 1.42}, "bader_charge_e": -1.64, "bader_charges_e": {"Mo1": 0.39, "C2": 0.03, "C6": -0.1, "C9": -0.13, "C10": -0.25, "C12": -0.21, "C14": -0.22, "C16": -0.26, "C18": -0.23, "C20": 0.03, "C24": 0.06, "C27": -0.12, "C28": -0.12, "C30": -0.29, "C32": -0.17, "C34": -0.1, "C36": -0.16}, "work_function_eV": {"the_layer_alone": 5.14, "with_it": 3.82}, "wavenumbers_cm-1": "736i 49 71 84 96 110 112 121 133 145 164 166 181 183 194 203 218 254 256 280 319 331 344 358 372 411 416 471 473 477 524 533 538 559 571 630 647 701 719 731 759 772 780 788 816 819 845 866 875 887 895 929 934 940 945 949 980 991 1003 1026 1030 1039 1041 1067 1069 1098 1125 1166 1187 1200 1229 1235 1256 1285 1293 1299 1310 1344 1354 1356 1366 1372 1379 1396 1414 1427 1431 1437 1442 1452 1464 1650 2720 2771 2871 2895 2919 2941 2956 2958 2976 2995 3011 3015 3015 3052 3052 3053 3063 3073 3087", "to_the_nearest_spectators_Å": ["H8–H(l) 1.87", "H31–H(l) 1.97", "H15–H(l) 1.99"], "structure_Å": "Mo1 0.00 0.00 0.79; C2 -3.88 4.80 2.62; H3 -2.83 4.78 2.27; H4 -3.85 4.81 3.72; H5 -4.30 5.76 2.28; C6 -4.70 3.65 2.12; H7 -5.78 3.75 2.34; H8 -4.88 4.18 0.54; C9 -4.24 2.27 2.18; C10 -5.27 1.28 1.93; H11 -6.22 1.47 2.45; C12 -4.93 -0.11 1.59; H13 -5.49 -0.91 2.06; C14 -3.52 -0.41 1.30; H15 -3.23 -1.45 1.49; C16 -2.44 0.57 1.53; H17 -1.64 0.20 2.21; C18 -2.88 1.97 1.76; H19 -2.09 2.67 2.10; C20 1.13 2.27 4.75; H21 1.05 1.44 5.46; H22 0.71 3.17 5.22; H23 2.20 2.45 4.56; C24 0.39 1.95 3.44; H25 0.48 2.80 2.74; H26 -0.68 1.82 3.66; C27 0.94 0.70 2.79; C28 2.11 0.74 2.00; H29 2.51 1.72 1.73; C30 3.00 -0.42 1.86; H31 4.08 -0.22 2.10; C32 2.49 -1.71 2.31; H33 3.17 -2.53 2.55; C34 1.11 -1.76 2.68; H35 0.68 -2.74 2.91; C36 0.38 -0.60 3.04; H37 -0.52 -0.71 3.65; Mo(s) -0.37 -0.87 -1.63; Mo(s) 1.99 0.53 -1.58; Mo(s) -2.35 0.70 -0.67; Mo(s) 0.00 2.17 -0.77; Mo(s) 2.13 -1.57 0.11; Mo(s) -0.30 -3.04 -0.05; Mo(s) -4.39 2.53 0.04; Mo(s) -4.52 4.60 -1.54; Mo(s) -6.67 1.00 -0.02; Mo(s) -4.74 -0.51 -0.76; Mo(s) -1.90 3.74 0.01; Mo(s) 4.53 -0.28 -0.02; H(l) -4.84 5.95 -0.07; H(l) 5.78 0.31 1.27; H(l) -2.12 -2.63 0.34"}}, "notes": ["The two faces' tops are bound in unlike ways, so their difference includes a change of path."], "doubts": ["The barrier to getting through the layer from the gas has no estimate here, and may be what limits this step.", "Some of these results are doubtful; see the notes after them."], "notes_on_the_results": {"doubts": ["Mo(PhEt)2* has a ring that lies on the surface, and holds its Mo by only one carbon, so it's well on the way to splitting.", "Mo(PhEt)2* on the clean face has a ring that lies on the slab, and holds its Mo by only one carbon, so it's well on the way to splitting."]}, "run_times": ["a search for a fragment's layers with the learned potential PET-MAD (139 atoms): 1,909 s on 16 vCPUs (AMD EPYC).", "anneals by molecular dynamics, and relaxations with a learned potential, and not DFT (112 atoms): 108 s on one shared H100.", "relaxations with a learned potential, and not DFT (112 atoms): 1 s on one shared H100.", "rev-vdW-DF2 relaxation of a slab in our DFT code, 4 runs (112 atoms): 96 to 201 s each on 16 vCPUs (Intel Xeon).", "rev-vdW-DF2 single point on a slab in our DFT code, with a search for lower electronic states, 4 runs (112 to 149 atoms): 76 to 1,454 s each on 16 vCPUs (AMD EPYC, Intel Xeon).", "a search for a fragment's poses with the learned potential PET-MAD (136 atoms): 2,212 s on 16 vCPUs (Intel Xeon).", "a search for a step's saddles with the learned potential PET-MAD, 2 runs (136 to 149 atoms): 1,143 to 1,703 s each on 16 vCPUs (AMD EPYC, Intel Xeon).", "a search for a fragment's poses among spectators with the learned potential PET-MAD (149 atoms): 2,488 s on 16 vCPUs (Intel Xeon).", "rev-vdW-DF2 search for a saddle and its ends in our DFT code, with the learned potential PET-MAD choosing the steps (149 atoms): 3,442 s on 16 vCPUs (AMD EPYC).", "r²SCAN+rVV10 single point on a slab in our DFT code, with a search for lower electronic states, 2 runs (112 to 149 atoms): 447 to 555 s each on 16 vCPUs (AMD EPYC, Intel Xeon).", "optB88-vdW single point on a slab in our DFT code, with a search for lower electronic states, 2 runs (112 to 149 atoms): 76 to 115 s each on 16 vCPUs (AMD EPYC).", "RPBE single point on a slab in our DFT code, with a search for lower electronic states, 2 runs (112 to 149 atoms): 54 to 67 s each on 16 vCPUs (AMD EPYC).", "rev-vdW-DF2 force constants of an adsorbate by finite differences in our DFT code, 7 runs (149 atoms): 1,142 to 4,414 s each on 16 vCPUs (AMD EPYC, Intel Xeon)."]}